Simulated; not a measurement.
{"formula": "Gd3WB7", "space_group": "Cmcm", "property": "altermagnetism and spin splitting", "method": {"name": "r²SCAN", "program": "dft", "known_error": "Its classing of a given order agreed with a second analysis for all 137 antiferromagnets in our tests, so it is as sure as the calculated order and structure."}, "notes": ["The values leave out spin–orbit coupling.", "The remaining notes are on the crystal's structure and ground state.", "r²SCAN can choose the wrong magnetic order in a metal."], "structure": {"cell": {"a": 3.479, "b": 16.181, "c": 9.542}, "sites": [["Gd", "4c", 0, 0.2453, 0.25], ["Gd", "8f", 0, 0.1063, 0.5625], ["W", "4c", 0, 0.0551, 0.25], ["B", "4c", 0, 0.4603, 0.25], ["B", "8f", 0, 0.273, 0.532], ["B", "8f", 0, 0.3648, 0.6469], ["B", "8f", 0, 0.4785, 0.5929]], "relaxed_in": "r²SCAN", "starting_structure": "a calculated one from the Materials Project"}, "values": {"is_altermagnet": false, "largest_spin_moment_within_a_sphere_μB": 7.05, "best_other_order_less_best_altermagnet_meV_per_magnetic_atom": -26}, "ground_state": {"method": "r²SCAN", "program": "dft", "energy_above_hull_meV_per_atom": 10, "magnetic_order": "antiferromagnetic"}, "notes_on_the_results": {"notes": ["In the calculated order, spins are parallel out to 3.64 Å, and opposed in all of the Gd1–Gd2 pairs at 3.73 Å and in none of the Gd2–Gd2 pairs at 4.99 Å. An element's sites are numbered as they come in the structure. The real crystal's pattern can be another.", "It isn't an altermagnet, since a translation takes one spin's atoms to the other's, which makes the two spins' bands the same at every k-point. Of the orders that were searched, the best altermagnet lies 26 meV per Gd higher. That compares the best order of each sort on the structure and k-points of the search's rougher runs, and so leaves out what each gains by relaxing."]}}